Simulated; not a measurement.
{"formula": "Cs3Nd2SmS6", "space_group": "C2/m", "property": "electric field gradients and quadrupole couplings", "method": {"name": "r²SCAN+rVV10", "program": "our DFT code", "known_error": "In our tests on 74 crystals, 83 quadrupole couplings of various elements lay typically 10% from the measured ones, and within 25% four times in five, though small ones can be far off."}, "notes": ["The gradients are for atoms at rest. Vzz is the tensor's principal value of largest size. A coupling is the size of eQVzz/h, for the isotope's tabulated quadrupole moment Q (Stone, IAEA, INDC(NDS)-0833, 2021). A site's number counts its element's sites in the structure's order.", "Any hyperfine field from the 4f moments of Nd and Sm is left out.", "The remaining notes are on the crystal's structure and ground state.", "Nd and Sm are calculated as trivalent, with their 4f electrons held in the core, so those moments and levels are left out. Their PAW files are pslibrary's, regenerated with an added f projector that was set by agreement with VASP.", "Sm's empty 4f level may really lie below the conduction band, and narrow the gap.", "The gap in r²SCAN+rVV10 is usually too narrow, unless a real 4f level lies inside it."], "values": {"sites": {"Cs1": {"Vzz_1e21_V_per_m2": -15.5, "asymmetry": 0.01, "isotope": "133Cs", "quadrupole_coupling_size_MHz": 1.29, "highest_NQR_line_MHz": 0.276}, "Cs2": {"Vzz_1e21_V_per_m2": -15.5, "asymmetry": 0.01, "isotope": "133Cs", "quadrupole_coupling_size_MHz": 1.29, "highest_NQR_line_MHz": 0.275}, "Nd": {"Vzz_1e21_V_per_m2": null}, "Sm": {"Vzz_1e21_V_per_m2": null}, "S1": {"Vzz_1e21_V_per_m2": 0.129, "asymmetry": 0.16, "Vzz_axis": "towards a neighbouring Sm", "isotope": "33S", "quadrupole_coupling_size_MHz": 0.217, "highest_NQR_line_MHz": 0.109}, "S2": {"Vzz_1e21_V_per_m2": 0.13, "asymmetry": 0.29, "Vzz_axis": "towards a neighbouring Sm", "isotope": "33S", "quadrupole_coupling_size_MHz": 0.218, "highest_NQR_line_MHz": 0.111}}}, "structure": {"cell": {"a": 7.251, "b": 12.559, "c": 8.409, "beta": 106.71}, "sites": [["Cs", "2a", 0, 0, 0], ["Cs", "4g", 0, 0.3327, 0], ["Nd", "4h", 0, 0.1667, 0.5], ["Sm", "2d", 0, 0.5, 0.5], ["S", "4i", 0.2329, 0, 0.688], ["S", "8j", 0.2276, 0.3351, 0.6879]], "relaxed_in": "r²SCAN+rVV10", "starting_structure": "a calculated one from the Alexandria database"}, "ground_state": {"method": "r²SCAN+rVV10", "program": "our DFT code", "energy_above_hull_meV_per_atom": 2, "magnetic_order_without_4f_moments": "none"}, "notes_on_the_results": {"notes": ["In 10²¹ V/m², Vzz comes out as +5.09 (asymmetry 0.01) at Nd and +4.36 (asymmetry 0.01) at Sm. That isn't given as a value, since the 4f electrons are frozen as a round shell, which leaves out their own gradient.", "By Löwdin's projections, S1's p orbital along the axis of Vzz holds 1.60 electrons, and the two across it 1.60 each on average; S2's p orbital along the axis of Vzz holds 1.60 electrons, and the two across it 1.60 each on average. These counts move charge from anions to cations, so they compare only between sites with like neighbours, and to about 0.03 electron. In our tests an imbalance of under 0.2 electron followed the gradient poorly."]}, "run_times": {"this_property": ["Our DFT code, r²SCAN+rVV10 single point with electric field gradients (12 atoms, 100 k-points): 31 s on 16 vCPUs (Intel Xeon).", "Our DFT code, r²SCAN+rVV10 single point (12 atoms, 100 k-points): 15 s on 16 vCPUs (Intel Xeon).", "Together these used 12 vCPU-minutes."]}}